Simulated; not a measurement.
{"formula": "CuInS2", "space_group": "P-4m2", "property": "dielectric response", "method": {"name": "r²SCAN perturbation theory, at 0 K", "program": "dft", "known_error": "In our tests against measurements, in r²SCAN, electronic permittivities over 5, in transition metals' compounds, were typically 16% too high (12 crystals), and static ones under 20 in those compounds were 13% off (10, mostly measured at room temperature)."}, "notes": ["In our tests on crystals that have gaps under 1.5 eV and no Pb or Bi, the electronic permittivity was up to 40% off.", "Our six compounds of Cu had electronic permittivities 15 to 38% too high.", "The indices and the reflectance, at normal incidence, hold well below the gap and above the vibrations, and the polarisability is by Clausius and Mossotti's relation. A single permittivity is a mean over directions, and the single index and the reflectance follow from the mean electronic permittivity. The principal indices are listed lowest first, and the birefringence is their spread.", "Tensors have x along a and y in the plane of a and b, and a Born tensor is that of the atom at its site's listed position, with a row for each direction of the field.", "The listed frequencies are harmonic, at Γ and transverse, with each degenerate set given once. Stability away from Γ wasn't calculated.", "The static permittivity is for a cell that keeps its shape, so it leaves out any part from a piezoelectric strain.", "The remaining notes are on the crystal's structure and ground state.", "r²SCAN puts Cu's and Ag's filled d levels too high, so such a compound's gap is typically 0.6 to 1.1 eV too narrow, and can close."], "values": {"static_permittivity": 12.1, "electronic_permittivity": 9.06, "ionic_permittivity": 3.07, "refractive_index": 3.01, "principal_refractive_indices": [2.964, 2.964, 3.1], "birefringence": 0.136, "reflectance_below_the_gap": 0.251, "electronic_polarisability_Å3_per_formula_unit": 14.8, "static_permittivity_tensor": [[12.3, 0, 0], [0, 12.3, 0], [0, 0, 11.7]], "electronic_permittivity_tensor": [[8.79, 0, 0], [0, 8.79, 0], [0, 0, 9.61]], "born_charges_e": [{"site": "Cu", "mean": 0.91, "tensor": [[0.94, 0, 0], [0, 0.94, 0], [0, 0, 0.85]]}, {"site": "In", "mean": 2.89, "tensor": [[3.01, 0, 0], [0, 3.01, 0], [0, 0, 2.66]]}, {"site": "S", "mean": -1.9, "tensor": [[-2.74, 0, 0], [0, -1.21, 0], [0, 0, -1.75]]}], "infrared_active_frequencies_cm-1": [67, 134, 224, 283, 302], "permittivity_that_each_adds": [0.23, 0.08, 1.27, 0.62, 0.86], "other_optical_frequencies_cm-1": [306], "highest_polar_longitudinal_frequency_cm-1": 329}, "measured": ["Measured on CuInS2 (chalcopyrite, I-42d): electronic permittivity 6.3 (from refractive index squared).", "Measured on CuInS2 (I-42d): electronic permittivity 6.3 (298 K, from refractive index squared).", "Measured on CuInS2 (I-42d): highest zone-centre phonon 328 cm⁻¹ (infrared spectroscopy).", "Measured on CuInS2 (chalcopyrite, I-42d): refractive index 2.6.", "Measured on CuInS2 (I-42d): size of the birefringence 0.0082 (ne < no).", "Measured on CuInS2 (I-42d): static permittivity 10.2 (4.2 K, exciton series in photoluminescence)."], "structure": {"cell": {"a": 3.932, "c": 5.489}, "sites": [["Cu", "1a", 0, 0, 0], ["In", "1c", 0.5, 0.5, 0.5], ["S", "2g", 0, 0.5, 0.222]], "relaxed_in": "r²SCAN", "starting_structure": "a calculated one from the Open Quantum Materials Database"}, "ground_state": {"method": "r²SCAN", "program": "dft", "energy_above_hull_meV_per_atom": 0, "magnetic_order": "none"}, "notes_on_the_results": {"notes": ["Of the 3.07 that the ions add to the mean permittivity, 1.27 comes from the vibration at 224 cm⁻¹ (kinetic energy 73% S and 23% Cu), 0.86 from that at 302 cm⁻¹ (86% S and 13% In) and 0.62 from that at 283 cm⁻¹ (67% S and 32% In). The lowest vibration that adds 0.1 or more is at 67 cm⁻¹ (50% Cu, 35% In and 15% S), and adds 0.23. The polar vibrations' mean frequency, weighted by what each adds and taken over inverse squares, is 175 cm⁻¹.", "The lowest optical vibration's kinetic energy is 50% Cu, 35% In and 15% S, and the highest one's 100% S."]}, "run_times": {"this_property": ["r²SCAN DFPT Γ-point phonons, permittivity and Born charges with their ground state (4 atoms, 490 k-points, 3,072-point k-mesh for the field's response in a reduced basis): 2.0 min on 16 vCPUs (AMD EPYC)."]}}